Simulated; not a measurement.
{"formula": "HgBi2", "space_group": "P-3m1", "property": "thermal expansion", "method": {"name": "the quasi-harmonic approximation to first order (Grüneisen's relation), by finite displacements in r²SCAN+rVV10", "program": "The DFT code for the forces and stresses, with our own scripts for the phonons and their sums", "known_error": "In our test of r²SCAN on 24 metals, mostly elements, which left out unsettled results, the mean coefficient near 300 K was typically 10% from the measured one, and nine in ten were within 27%."}, "notes": ["Wavevectors q are in the reciprocal axes of the conventional cell.", "The vibrations are calculated without spin–orbit coupling, which can shift them with such heavy atoms."], "structure": {"cell": {"a": 4.469, "c": 5.561}, "sites": [["Hg", "1a", 0, 0, 0], ["Bi", "2d", "1/3", "2/3", 0.3453]], "relaxed_in": "r²SCAN+rVV10", "starting_structure": "a calculated one, made by putting other elements into a structure from the Materials Project or the Crystallography Open Database and relaxing it with the learned potential PET-OMat"}, "values": {"mean_linear_expansion_at_300_K_1e-6_per_K": null}, "ground_state": {"method": "r²SCAN+rVV10", "program": "dft", "energy_above_hull_meV_per_atom": 59, "magnetic_order": "none"}, "notes_on_the_results": {"notes": ["The expansion isn't settled, since its modes vary too much over the zone: a set of wavevectors and a finer one give mean linear coefficients of 23.5 and 22.5 × 10⁻⁶/K, and differ by up to 36.8 along an axis. The numbers that follow may be far off, and aren't counted as results. The phonons are frozen waves at 10 special wavevectors, in supercells of up to 18 atoms, with the crystal pulled and pushed by up to 0.8%. As a check, a set that samples the zone more coarsely (3 special wavevectors, in supercells of up to 12 atoms) gives a mean coefficient of 23.5 × 10⁻⁶/K and a mean Grüneisen parameter of 1.35, both at 300 K. Along an axis the two sets' coefficients differ by up to 36.8 × 10⁻⁶/K. Both sets were chosen by the learned potentials PET-OMAD and PET-MAD, which give 19.7 and 21.7 × 10⁻⁶/K for the mean coefficient at 300 K, on structures that the potentials relaxed and DFT didn't.", "At 300 K the mean linear coefficient is 22.5 × 10⁻⁶/K: 17.7 across c and 32.1 along c. The mean coefficient is 21.8 at 100 K, 22.5 at 200 K, 22.4 at 400 K and 22.3 at 500 K. By 700 K its length along an axis has changed by over 1.7%, beyond which this first-order theory isn't trusted. At face value, and if the crystal stays solid, it gives 22.0 at 700 K, 21.5 at 1000 K, 21.1 at 1300 K and an average of 22.0 from 300 to 1000 K, which isn't counted as a result. The modes and the stiffness are kept as at 0 K, so above 300 K a real crystal's coefficient usually rises further than these do.", "At 300 K the coefficient is the mean Grüneisen parameter, 1.29, times the heat capacity, 1.29 J/(K cm³), over three times the bulk modulus, 24.8 GPa by Reuss's bound, all at the volume that zero-point motion gives at 0 K. The first two multiply to the thermal pressure coefficient, by which the pressure rises at fixed volume: 1.67 MPa/K. The full quasi-harmonic approximation, which lets the crystal soften as it swells, gives 30.4 × 10⁻⁶/K, which is no surer. Here the full approximation takes each frequency as a straight line in the strain. In our test on seven cubic crystals, a fifth to a third of its rise over the first-order value came from that simplification.", "The lowest third of the modes, at 27 cm⁻¹ on average and with 65% of their kinetic energy on Bi, have a Grüneisen parameter of 1.19, and add 6.9 × 10⁻⁶/K to the mean coefficient. For the middle third (59 cm⁻¹, 64% on Hg) those are 2.88 and 16.5, and for the highest (95 cm⁻¹, 99% on Bi) −0.08 and −0.5. In the coarser set of wavevectors the parameters differ from these by up to 0.14, and the frequencies by up to 7%. The electrons add −0.5 × 10⁻⁶/K to the mean coefficient. Modes with a negative Grüneisen parameter cancel 8% of what the rest adds. In the coarser set that share is 8%.", "If the cell were held, the thermal pressure would grow by 1.76 across c and 1.61 along c, in MPa/K. The compliances that turn that into strain, at the volume of 0 K, are S₁₁ + S₁₂ = 34.7, S₁₃ = −27.0 and S₃₃ = 78.9 per TPa.", "Zero-point motion changes the static crystal's volume by +0.25%, and warming to 300 K by a further +1.83%, which makes 32.73 Å³ per atom. That takes the bulk modulus from the static crystal's 25.2 GPa to 21.5. The heat capacity at 300 K is 25.0 J/(K·mol of atoms) at constant volume, and 25.6 at constant pressure. Of each, 0.2 is the electrons'.", "The calculated modes' frequencies follow, in cm⁻¹ at the volume of 0 K, with each one's Grüneisen parameter under an even pressure in brackets. At q = (1/6, 0, 0), which stands for 7.4% of the zone: 16 (2.66), 17 (0.42), 32 (2.18), 52 (3.59), 58 (3.52), 65 (2.75), 85 (−0.84), 95 (−0.62), 99 (−0.24). At q = (1/6, 0, 1/3), which stands for 7.4% of the zone: 15 (−0.03), 34 (3.33), 43 (3.28), 46 (3.78), 49 (3.33), 66 (3.10), 86 (−1.12), 93 (0.01), 105 (−0.32). At q = (0, 1/6, 1/3), which stands for 7.4% of the zone: 16 (1.94), 19 (2.29), 26 (2.98), 57 (3.34), 60 (3.71), 66 (2.67), 87 (−0.73), 95 (−0.06), 103 (−0.47). At M, which stands for 3.7% of the zone: 18 (−2.86), 36 (1.77), 44 (2.33), 46 (3.23), 50 (2.73), 71 (2.72), 86 (0.09), 96 (0.32), 109 (0.05). At q = (1/2, 0, 1/3), which stands for 7.4% of the zone: 17 (0.72), 20 (−1.20), 32 (1.12), 56 (2.08), 60 (3.14), 68 (2.68), 86 (−0.38), 95 (−0.48), 102 (0.59). At q = (1/6, 1/6, 0), which stands for 7.4% of the zone: 16 (−0.35), 37 (2.34), 42 (3.17), 49 (2.64), 49 (2.66), 67 (2.98), 89 (−0.58), 100 (0.17), 102 (0.09). At q = (1/6, 1/6, 1/3), which stands for 14.8% of the zone: 15 (0.60), 25 (−0.25), 31 (2.22), 55 (3.38), 62 (3.24), 66 (2.63), 88 (−0.19), 93 (0.02), 98 (−0.30). At q = (1/3, 1/6, 0), which stands for 14.8% of the zone: 17 (−0.08), 26 (0.41), 31 (1.01), 58 (2.72), 65 (3.06), 67 (2.27), 89 (−0.17), 92 (0.22), 100 (0.03). At q = (1/3, 1/6, 1/3), which stands for 14.8% of the zone: 20 (−1.18), 38 (2.27), 44 (2.90), 48 (2.63), 50 (2.37), 69 (2.84), 88 (−0.18), 100 (0.31), 104 (0.50). At q = (1/6, 1/3, 1/3), which stands for 14.8% of the zone: 14 (2.13), 27 (0.21), 33 (1.14), 55 (2.87), 63 (3.00), 66 (2.16), 90 (−0.17), 92 (0.36), 100 (0.25).", "In DFT the crystal has no imaginary mode at the wavevectors that were calculated for these numbers, near the volume that zero-point motion gives it. The electrons are smeared by 0.25 eV, which can hide an instability that comes from states near the Fermi level. The crystal is stable throughout the zone in the learned potentials PET-OMAD and PET-MAD, on structures that the potentials relaxed and DFT didn't. But in the learned potential PET-OMat, which relaxes the structure in place of DFT, the crystal doesn't keep its structure. None of the distortions that DFT tried, which a separate search in learned potentials chose and which were frozen in with nothing relaxed, lowers its energy by as much as 0.3 meV per atom. If it has a very soft mode after all, so few wavevectors miss what that adds. In a metal the axes are much less sure than their mean. Left out are defects, melting and other changes of phase, and any anharmonicity beyond the modes' shift with strain.", "A separate calculation of its harmonic spectrum, by frozen waves, found no imaginary mode at its own wavevectors.", "The remaining notes are on the crystal's structure and ground state.", "Spin–orbit coupling takes the ground state's density of states at the Fermi level from 0.28 to 0.44 per eV per atom."]}, "run_times": {"this_property": ["The learned potential PET-OMAD, relaxation, and quasi-harmonic phonons in supercells (3-atom unit cell): 41 s on 4 vCPUs (AMD EPYC).", "The learned potential PET-MAD, relaxation, and quasi-harmonic phonons in supercells (3-atom unit cell): 45 s on 4 vCPUs (AMD EPYC).", "The learned potential PET-OMat, relaxation (3 atoms): 10 s on 4 vCPUs (AMD EPYC).", "The learned potential PET-MAD, search for soft phonons and shears in small supercells, with nothing relaxed (3-atom unit cell, 19 irreducible q-points): 26 s on 4 vCPUs (AMD EPYC).", "The learned potential PET-OMat, search for soft phonons and shears in small supercells, with nothing relaxed (3-atom unit cell, 19 irreducible q-points): 25 s on 4 vCPUs (AMD EPYC).", "r²SCAN+rVV10 single point, 192 runs: from 5 s (6 atoms, 480 k-points) to 65 s (18 atoms, 60 k-points) on 16 vCPUs, summing to 85 min.", "r²SCAN+rVV10 single point, 29 runs: from 10 s (9 atoms, 324 k-points) to 19 s (6 atoms, 144 k-points) on 4 vCPUs (AMD EPYC), summing to 8.1 min.", "Together these used 23 vCPU-hours."]}}